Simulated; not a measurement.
{"material": "amorphous Sb₃₆Ge₃₁Se₃₃", "family": "selector and phase-change alloys", "design": {"base": "Sb", "second": "Ge", "second_percent": 31, "third": "Se", "third_percent": 33, "fourth": null, "fourth_percent": 0}, "nominal_atomic_percent": {"Ge": 31.0, "Sb": 36.0, "Se": 33.0}, "method": "One cell of this glass, which learned potentials quenched from the melt and DFT then relaxed. One cell's values scatter about the glass's. The melts were cooled under a load, which was chosen to bring six trial glasses near their measured densities. So fast a quench leaves more disorder than a real glass has, and the composition may really crystallise or unmix. VASP then calculated the cells in r²SCAN+rVV10 at one k-point, without spin. A cell counts as relaxed if no force is over 0.15 eV/Å. A learned potential proposes how the ions follow a strain or a field, and directions in which it slides are pinned. That can leave one cell's modulus a fifth too high. The moduli are Voigt's averages, an upper bound. Neighbours are counted within 0.4 Å of the sum of their covalent radii but not across four-membered rings, and their means are over the atoms. The mean bond length averages each kind of bond's median. The formation energy is from the elements' crystals and molecules, whose runs had their own cutoff and k-meshes, with no correction. The electrons' responses are plain r²SCAN's. The spectrum is of independent electrons on a finer mesh, with the empty bands raised by HSE06's shift. Tauc's line is fitted where α is 100,000 to 400,000 per cm. The index is at 1550 nm, from that spectrum alone. The index leaves out the defects' absorption, below the Tauc gap or under 0.25 eV in r²SCAN. A nearly gapless cell's index can be a fifth from the others'.", "check_against_measurements": {"summary": "Against measurements on chalcogenide films and glasses, this method's mean error, and its root-mean-square error in a change, were: density 3% low and 4% (32 cases, and 1 with no value); Young's modulus 14% low and 20% (32 cases); index 7% high and 11% (18 cases); dielectric constant κ 4% high and 24% (8 cases, and 2 with no value); Tauc gap 22% low and 29% (27 cases). Over amorphous materials of all sorts, they were 1% high and 2% for 50 bond lengths, and 1% high and 13% for 53 coordination numbers. Between like materials the Tauc gap did no better than predicting no change. There were too few cases to judge dielectric constant κ. No formation energy or thermal conductivity was compared.", "properties": {"density": {"bar": "met", "least_change_taken_as_resolved": "10%"}, "Young's modulus": {"bar": "missed, with an error in a change of 20%, against a bar of 13% and 44% for predicting no change", "least_change_taken_as_resolved": "22%"}, "refractive index": {"bar": "missed, with an error in a change of 11%, against a bar of 3.5% and 22% for predicting no change", "least_change_taken_as_resolved": "13%"}, "mean bond length": {"bar": "missed, with an error in a change of 2.7% among films, against a bar of 2% and 22% for predicting no change", "least_change_taken_as_resolved": "4%"}, "mean coordination number": {"bar": "missed, with an error in a change of 13% (15% among films), against a bar of 10% and 69% for predicting no change", "least_change_taken_as_resolved": "17%"}}, "failed": {"Tauc gap, between like materials": "an error in a change of 29%, against a bar of 9% and 24% for predicting no change"}}, "atoms_in_the_cell": {"Ge": 31, "Sb": 36, "Se": 33}, "density_g_per_cm3": 5.371, "youngs_modulus_gpa": 34.171, "mean_coordination": 3.08, "mean_bond_length_angstrom": 2.623, "formation_energy_ev_per_atom": -0.029, "bulk_modulus_gpa": 24.361, "shear_modulus_gpa": 13.493, "failures": [], "structure_from_the_learned_potential": {"cubic_cell_side_angstrom": 14.139, "positions_angstrom": {"Ge": [[14.133, 11.696, 10.82], [4.916, 9.661, 1.983], [2.083, 6.327, 7.462], [5.732, 12.033, 1.975], [12.696, 7.198, 5.962], [11.743, 11.753, 10.148], [14.019, 10.224, 12.851], [2.685, 6.068, 13.533], [10.788, 9.498, 9.451], [9.523, 13.542, 4.546], [12.738, 11.288, 3.496], [3.946, 2.37, 3.505], [9.134, 11.973, 2.609], [3.471, 12.432, 9.089], [1.781, 10.602, 0.29], [3.808, 13.546, 2.184], [1.817, 3.55, 2.846], [11.607, 3.291, 1.841], [4.223, 4.668, 11.025], [4.711, 5.413, 4.895], [9.342, 8.343, 11.192], [1.396, 10.357, 2.697], [10.086, 8.757, 0.377], [4.623, 0.518, 11.338], [11.815, 5.293, 7.342], [1.387, 13.548, 9.837], [11.767, 10.528, 13.945], [6.436, 10.065, 10.744], [10.647, 2.538, 4.064], [10.81, 8.824, 5.248], [9.447, 9.109, 7.325]], "Sb": [[1.542, 6.143, 3.331], [10.413, 0.32, 13.347], [3.793, 10.523, 10.901], [11.731, 5.992, 2.085], [2.178, 13.208, 0.009], [0.85, 5.034, 9.451], [10.502, 6.591, 12.974], [12.623, 1.944, 10.143], [9.987, 3.17, 10.332], [4.654, 12.477, 12.858], [6.674, 1.968, 12.21], [11.527, 13.907, 8.535], [9.252, 9.249, 2.856], [0.116, 6.774, 0.828], [13.426, 1.364, 1.662], [7.037, 7.532, 10.055], [7.223, 10.671, 7.368], [12.984, 7.958, 9.376], [7.747, 13.011, 0.487], [8.867, 2.439, 7.742], [0.122, 13.994, 7.557], [7.907, 9.762, 13.085], [7.473, 1.834, 1.033], [6.875, 4.591, 10.806], [9.796, 4.4, 5.837], [6.644, 7.717, 2.984], [1.531, 2.623, 0.368], [7.946, 5.499, 13.813], [6.518, 4.043, 8.054], [7.353, 13.29, 6.116], [5.546, 7.716, 6.053], [0.734, 11.264, 6.831], [8.823, 0.585, 10.944], [7.935, 6.773, 7.443], [3.034, 3.122, 9.138], [2.113, 1.499, 11.333]], "Se": [[13.567, 3.705, 7.563], [11.608, 12.267, 1.584], [3.315, 11.658, 6.857], [4.271, 5.985, 2.59], [0.817, 10.059, 9.243], [3.488, 0.199, 4.427], [6.762, 11.582, 4.159], [13.551, 8.017, 12.004], [12.814, 0.707, 12.502], [4.7, 1.489, 1.33], [0.205, 2.194, 3.973], [13.042, 5.435, 4.308], [8.473, 1.495, 3.698], [4.167, 4.05, 13.328], [2.981, 6.709, 11.145], [7.89, 11.601, 9.679], [11.495, 11.155, 5.521], [3.332, 9.665, 3.851], [10.958, 5.98, 9.452], [0.659, 12.45, 3.69], [5.132, 14.138, 9.059], [8.239, 5.734, 2.292], [0.835, 7.989, 6.262], [9.988, 2.944, 0.094], [6.455, 7.628, 13.481], [13.501, 9.073, 3.021], [10.492, 11.782, 12.257], [2.71, 4.581, 5.952], [0.395, 4.675, 13.348], [5.825, 3.298, 4.677], [4.044, 7.431, 8.215], [11.643, 0.476, 4.875], [3.664, 9.173, 14.124]]}}, "structure_relaxed_by_dft": {"cubic_cell_side_angstrom": 14.19, "positions_angstrom": {"Ge": [[14.161, 11.737, 10.841], [4.802, 9.117, 2.123], [2.153, 6.476, 7.478], [5.698, 11.71, 2.004], [12.716, 7.208, 6.003], [11.754, 11.807, 10.217], [14.049, 10.289, 12.883], [2.718, 6.092, 13.496], [10.77, 9.559, 9.553], [9.557, 13.602, 4.541], [12.776, 11.415, 3.521], [3.992, 2.405, 3.45], [9.066, 11.925, 2.681], [3.485, 12.497, 9.121], [1.753, 10.594, 0.312], [4.013, 13.521, 2.194], [1.805, 3.523, 2.825], [11.612, 3.356, 1.865], [4.218, 4.66, 10.961], [4.797, 5.546, 4.799], [9.283, 8.414, 11.315], [1.368, 10.373, 2.718], [10.086, 8.869, 0.281], [4.574, 0.599, 11.371], [11.851, 5.344, 7.433], [1.375, 13.577, 9.877], [11.812, 10.627, 13.981], [6.408, 10.029, 10.833], [10.644, 2.6, 4.092], [10.918, 9.001, 5.448], [9.438, 9.176, 7.435]], "Sb": [[1.594, 6.142, 3.336], [10.432, 0.363, 13.444], [3.78, 10.586, 10.957], [11.818, 6.056, 2.125], [2.225, 13.217, 0.128], [0.874, 5.132, 9.448], [10.516, 6.649, 13.046], [12.644, 1.965, 10.174], [9.991, 3.162, 10.376], [4.626, 12.578, 12.862], [6.676, 2.015, 12.22], [11.591, 13.947, 8.558], [9.715, 9.239, 2.909], [0.18, 6.791, 0.869], [13.419, 1.419, 1.665], [7.034, 7.525, 10.104], [7.274, 10.799, 7.479], [12.999, 8.055, 9.41], [7.6, 12.918, 0.521], [8.949, 2.401, 7.751], [0.132, 14.071, 7.601], [7.702, 9.798, 13.244], [7.392, 1.824, 0.909], [6.879, 4.564, 10.668], [9.809, 4.438, 5.933], [7.323, 7.677, 3.092], [1.475, 2.646, 0.318], [7.969, 5.459, 13.928], [6.388, 3.673, 8.064], [7.358, 13.34, 6.114], [5.832, 7.793, 5.89], [0.767, 11.354, 6.785], [8.86, 0.572, 11.041], [8.04, 6.816, 7.496], [2.932, 3.104, 9.114], [2.005, 1.533, 11.337]], "Se": [[13.675, 3.816, 7.516], [11.628, 12.349, 1.608], [3.348, 11.723, 6.88], [4.182, 6.1, 2.497], [0.783, 10.125, 9.205], [3.658, 0.22, 4.408], [6.822, 11.529, 4.21], [13.583, 8.084, 12.02], [12.83, 0.721, 12.517], [4.694, 1.49, 1.236], [0.273, 2.096, 3.981], [13.021, 5.397, 4.382], [8.524, 1.461, 3.673], [4.149, 4.038, 13.284], [3.025, 6.738, 11.12], [7.854, 11.675, 9.835], [11.687, 11.316, 5.657], [3.17, 9.626, 3.978], [11.169, 5.962, 9.629], [0.686, 12.529, 3.651], [5.09, 0.097, 9.081], [8.39, 5.426, 2.381], [0.772, 8.066, 6.274], [10.104, 3.006, 0.012], [6.44, 7.551, 13.745], [13.462, 9.187, 3.007], [10.492, 11.861, 12.314], [2.862, 4.721, 5.973], [0.318, 4.728, 13.413], [5.862, 3.409, 4.539], [4.047, 7.74, 8.053], [11.674, 0.505, 4.888], [3.606, 9.211, 14.121]]}}, "run_times": ["melt and quench on a learned NEP in LAMMPS, and an anneal on PET-MAD-S 1.6, 6 runs (100 atoms): 1,100 to 1,967 s each on 4 vCPUs (AMD EPYC).", "r²SCAN+rVV10 relaxation in VASP, 6 runs (100 atoms): 570 to 1,295 s each on 16 vCPUs (AMD EPYC, Intel Xeon).", "r²SCAN response to a field in VASP, 2 runs (100 atoms): 2,264 to 4,000 s each on 16 vCPUs (AMD EPYC, Intel Xeon).", "r²SCAN+rVV10 elastic constants in VASP, 6 runs (100 atoms): 574 to 1,342 s each on 16 vCPUs (AMD EPYC, Intel Xeon).", "HSE06 levels in VASP, 4 runs (100 atoms): 155 to 228 s each on 16 vCPUs (AMD EPYC).", "r²SCAN optical spectrum in VASP, 4 runs (100 atoms): 380 to 701 s each on 16 vCPUs (AMD EPYC, Intel Xeon).", "r²SCAN+rVV10 force constants in VASP (100 atoms): 498 s on 16 vCPUs (AMD EPYC).", "r²SCAN response to a field in VASP, with no result, 2 runs: 80 to 81 s each on 16 vCPUs (AMD EPYC, Intel Xeon)."]}